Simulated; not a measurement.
{"property": "how strain changes a hop's barrier", "host": "anatase TiO2", "formula": "TiO2", "defect": "an interstitial Fe", "symbol": "Fe_i", "method": "Plane-wave PAW DFT, in a supercell of 162 sites with one k-point away from Γ, Gaussian smearing of 0.01 eV and no symmetry, at 0 K and without vibrations, dispersion or spin–orbit coupling. The starts are the lowest form and the highest saddle of the lowest path for long-range travel that a search with elastic bands had found in r²SCAN, without strain and with an older build. r²SCAN relaxed the atoms to 0.005 eV/Å without strain, and to 0.01 at each strain of the series. The saddle, to twice those forces, came from a minimum-mode search that tested its curvature and order once but not its ends, and was mostly followed by relaxations across that mode and our own Newton steps along it. HSE06 and PBEsol each moved the atoms again, without strain. Each method has its own lattice and elastic constants, and its cutoff's middle is 570 eV in r²SCAN, 510 eV in HSE06 and 510 eV in PBEsol. Each relaxed cell was searched for lower electronic states, with an open shell's net spin held. A strained one starts from the unstrained structure and magnetic order, so another form may come lower under strain. Dipoles come from the stress less the perfect supercell's, averaged over the defect's own symmetry. Charged formation energies have Kumagai and Oba's correction, with r²SCAN's static permittivity and its slope in the strain. Their dipoles take the band edge's own slope, in place of the program's estimated offset. A barrier is a plain difference of energies.", "known_error": "This kind missed its check against measurements. The main methods missed five measured migration volumes, all small, by 93% of their mean size on average. Only one was in a host with a gap, germanium, where r²SCAN has the right sign but over twice the size. No saddle's anisotropy was checked. A migration volume can depend on the supercell's size, mostly in oxides and Ge. In r²SCAN a larger supercell changed 13 of 77 migration volumes by over 10% and 0.5 Å³, with a median of 19% among those. Ten of them were among the 32 in oxides, and two among the five in Ge.", "definitions": "Strain and stress are positive in tension. The conventional cell's a lies along x and its b in the plane of x and y, and tensors are listed as xx, yy, zz, yz, xz and xy. The elastic dipole is minus the formation energy's slope in the strain, with the atoms' chemical potentials fixed. The relaxation volume is that energy's slope in the pressure, where 1 Å³ is 6.24 meV/GPa. It's the crystal's change of volume at a fixed number of sites. An atom's listed neighbours are only its nearest, and may leave out bonds that are over about a tenth longer. A charged defect's values depend on where its electrons go, and have the Fermi level tied to the valence band's top unless they name the conduction band. Where a strain splits either edge, dipoles and slopes take its mean. The barrier is the saddle's energy over the lowest form's, which needn't lie beside it, and leaves out the defect's formation. The migration dipole is the saddle's less the mean over the lowest form's orientations, and a positive migration volume means that pressure raises the barrier. Under biaxial strain the crystal is a film on the named plane with a free face, and under uniaxial stress a bar along the named direction with free sides, both by linear elasticity. Slopes are for the printed orientation under each equivalent plane or direction. The series takes at each sign the one that lowers the energy most, as if the defect could turn, and does so for the form and the saddle separately, so it gives the easiest copy of this hop, which needn't be enough for long-range travel. The barrier's slopes hold only while a strain splits the lowest form's orientations by less than kT.", "notes": ["This host's static permittivity grows quickly under tension, and its inverse is extrapolated linearly, so charged states' values there are less sure.", "This charge needn't be the stable one at a given Fermi level.", "All the methods share a supercell and k-point that needn't have the host's symmetry. Where an unpaired electron has nearly equal orbitals to choose from, that can pick one or turn the dipole."], "host_crystal": {"space_group": "I4_1/amd", "a_b_c_Å": {"r²SCAN": [3.777, 3.777, 9.581], "HSE06": [3.759, 3.759, 9.586], "PBEsol": [3.77, 3.77, 9.553]}, "volume_per_atom_Å3": {"r²SCAN": 11.39, "HSE06": 11.29, "PBEsol": 11.31}, "bulk_modulus_GPa": {"r²SCAN": 189, "HSE06": 201, "PBEsol": 181}, "elastic_constants_in_r²SCAN_GPa": {"C11": 363, "C12": 159, "C13": 152, "C33": 209, "C44": 51, "C66": 65}, "band_gap_eV": {"r²SCAN": 2.52, "HSE06": 3.71, "PBEsol": 2.1}, "gap_under_pressure_meV_per_GPa": {"r²SCAN": -3.4, "HSE06": -1.3, "PBEsol": -7.5}}, "lowest_form": {"charge": 3, "net_spin_μB": 5, "structure_in_r²SCAN": {"point_group_within_0.04_Å": "mm2", "in_words": "One Fe lies between the sites, with 5 O at 1.92 to 1.96 Å. The host's other largest moves are O by 0.36 Å. The largest moments, in μB, are 3.95 on Fe, 0.18 on O, 0.17 on O and 0.17 on O.", "nearest_atoms_Å": ["Fe 0.00 0.00 0.00", "O 0.00 -1.74 -0.81", "O 0.00 1.74 -0.81", "O 1.92 0.00 -0.12", "O -1.93 0.00 -0.13", "O 0.00 0.00 1.96"]}, "Bader_charges_and_volumes_in_r²SCAN": "Fe +1.77 e and 7.9 Å³; the perfect host's O -1.19 e and 13.6 Å³; the perfect host's Ti +2.37 e and 6.9 Å³", "elastic_dipole_eV": {"r²SCAN": [21.6, 16.5, 11.5, 0.0, 0.0, 0.0], "HSE06": [22.0, 17.5, 12.2, 0.0, 0.0, 0.0], "PBEsol": [20.3, 15.5, 11.1, 0.0, 0.0, 0.0]}, "relaxation_volume_Å3": {"r²SCAN": 11.9, "HSE06": 12.1, "PBEsol": 11.6}, "relaxation_volume_with_the_Fermi_level_at_the_conduction_band_Å3": {"r²SCAN": 10.3, "HSE06": 11.4, "PBEsol": 8.0}}, "saddle": {"charge": 3, "net_spin_μB": 5, "structure_in_r²SCAN": {"point_group_within_0.04_Å": "2/m", "in_words": "One Fe lies between the sites, with 2 O at 1.90 Å, 4 O at 2.06 Å and 4 Ti at 2.67 to 2.68 Å. The largest moments, in μB, are 3.95 on Fe, 0.16 on O, 0.16 on O and 0.12 on O.", "nearest_atoms_Å": ["Fe 0.00 0.00 0.00", "O 0.00 -1.05 1.58", "O 0.00 1.04 -1.58", "O 1.68 -0.92 -0.74", "O -1.68 0.92 0.74", "O 1.68 0.92 0.75", "O -1.68 -0.92 -0.75", "Ti 2.08 1.06 -1.29", "Ti -2.08 -1.06 1.29", "Ti 2.09 -1.06 1.30", "Ti -2.09 1.06 -1.30"]}, "Bader_charges_and_volumes_in_r²SCAN": "Fe +1.79 e and 7.6 Å³", "elastic_dipole_eV": {"r²SCAN": [23.5, 11.5, 13.4, -0.7, 0.0, 0.0], "HSE06": [24.4, 12.6, 13.7, -0.9, 0.0, 0.0], "PBEsol": [22.0, 11.2, 13.0, -0.5, 0.0, 0.0]}, "relaxation_volume_Å3": {"r²SCAN": 12.5, "HSE06": 12.4, "PBEsol": 12.4}, "relaxation_volume_with_the_Fermi_level_at_the_conduction_band_Å3": {"r²SCAN": 10.8, "HSE06": 11.8, "PBEsol": 8.8}}, "hop": {"largest_moves_between_its_ends": "Fe by (0.0, -1.9, -1.4) Å", "barrier_eV": {"r²SCAN": 0.78, "HSE06": 0.8, "PBEsol": 0.7}, "migration_dipole_eV": {"r²SCAN": [4.4, -7.5, 1.8, -0.7, 0.0, 0.0], "HSE06": [4.6, -7.2, 1.5, -0.9, 0.0, 0.0], "PBEsol": [4.1, -6.7, 1.8, -0.5, 0.0, 0.0]}, "migration_volume_Å3": {"r²SCAN": 0.6, "HSE06": 0.3, "PBEsol": 0.8}, "slopes_of_the_barrier": {"meV_per_%_of_biaxial_strain": {"(0 0 1)": {"r²SCAN": 58, "HSE06": 46, "PBEsol": 54}}, "meV_per_%_of_strain_under_uniaxial_stress": {"[1 0 0]": {"r²SCAN": -48, "HSE06": -53, "PBEsol": -41}, "[0 1 0]": {"r²SCAN": 95, "HSE06": 89, "PBEsol": 86}}}, "classical_rates_with_an_assumed_prefactor_of_1e13_per_s": {"at_400_°C": {"log10_of_hops_per_s": {"r²SCAN": 7.1, "HSE06": 7.0, "PBEsol": 7.7}, "factor_at_1_GPa_of_pressure": {"r²SCAN": 0.94, "HSE06": 0.97, "PBEsol": 0.92}, "range_of_the_methods_in_decades": 0.7}}}, "agreement_of_the_methods": "Each of the defect's volumes and slopes has 3 methods. Of the 8 that aren't close to zero, they agree on every sign, and their range is a median 22% of the largest size.", "series_in_r²SCAN": {"hydrostatic_pressure": {"volume_change_%": [-1.5, 0.0, 1.5], "pressure_GPa": [2.9, 0.0, -2.78], "lowest_form": {"mean_distance_from_Fe_to_its_5_nearest_O_Å": [1.929, 1.931, 1.933]}, "saddle": {"mean_distance_from_Fe_to_its_6_nearest_O_Å": [1.997, 2.004, 2.011]}, "barrier_eV": [0.796, 0.782, 0.776]}, "biaxial_strain_on_(0 0 1)": {"strain_%": [-2.0, -1.0, 0.0, 1.0, 2.0], "stress_GPa": [-5.89, -2.97, 0.0, 3.04, 6.17], "volume_change_per_unit_strain": 0.54, "lowest_form": {"mean_distance_from_Fe_to_its_5_nearest_O_Å": [1.92, 1.926, 1.931, 1.936, 1.94]}, "saddle": {"mean_distance_from_Fe_to_its_6_nearest_O_Å": [1.989, 1.997, 2.004, 2.011, 2.017]}, "barrier_eV": [0.675, 0.727, 0.782, 0.844, 0.914]}, "uniaxial_stress_along_[1 0 0]_unless_another_is_named": {"strain_%": [-1.0, 0.0, 1.0], "stress_GPa": [-2.46, 0.0, 2.42], "volume_change_per_unit_strain": 0.22, "lowest_form": {"direction": ["[0 1 0]", null, "[1 0 0]"], "mean_distance_from_Fe_to_its_5_nearest_O_Å": [1.932, 1.931, 1.936]}, "saddle": {"direction": ["[0 1 0]", null, "[1 0 0]"], "mean_distance_from_Fe_to_its_6_nearest_O_Å": [2.003, 2.004, 2.009]}, "barrier_eV": [0.717, 0.782, 0.774]}}, "run_times": ["r²SCAN relaxation and search for lower states of the perfect supercell, in the DFT code (162 atoms): 199 s on 8 vCPUs (AMD EPYC).", "r²SCAN relaxation and search for lower states, in the DFT code (163 atoms): 362 s on 8 vCPUs (AMD EPYC).", "r²SCAN relaxations and searches for lower states under strain of the perfect supercell, in the DFT code, 4 runs (162 atoms): 384 to 749 s each on 8 vCPUs (AMD EPYC).", "r²SCAN relaxations and searches for lower states under strain, in the DFT code (163 atoms): 5,772 s on 8 vCPUs (Intel Xeon).", "r²SCAN saddle search and search for lower states, in the DFT code (163 atoms): 2,371 s on 8 vCPUs (AMD EPYC).", "r²SCAN saddle searches and searches for lower states under strain, in the DFT code (163 atoms): 7,994 s on 8 vCPUs (Intel Xeon).", "HSE06 relaxation and search for lower states of the perfect supercell, in the DFT code (162 atoms): 39 s on one H200.", "HSE06 relaxation and search for lower states, in the DFT code (163 atoms): 50 s on one H100.", "HSE06 saddle search and search for lower states, in the DFT code (163 atoms): 31 s on one H100.", "PBEsol relaxation and search for lower states of the perfect supercell, in the DFT code (162 atoms): 100 s on 8 vCPUs (AMD EPYC).", "PBEsol relaxation and search for lower states, in the DFT code (163 atoms): 636 s on 8 vCPUs (Intel Xeon).", "PBEsol saddle search and search for lower states, in the DFT code (163 atoms): 539 s on 8 vCPUs (Intel Xeon)."]}